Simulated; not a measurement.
{"formula": "SrPtAsO6", "space_group": "P312", "property": "electric field gradients and quadrupole couplings", "method": {"name": "r²SCAN", "program": "dft", "known_error": "In our tests on 74 crystals, none a known magnet or with a U, 83 quadrupole couplings lay typically 10% from the measured ones, but small ones can be far off, and in four salts with nearly degenerate d orbitals Fe's Mössbauer splittings were mostly 1.6 to 3 times too large."}, "notes": ["The gradients are for atoms at rest. Vzz is the tensor's principal value of largest size. A coupling is the size of eQVzz/h, for the isotope's tabulated quadrupole moment Q (Stone, IAEA, INDC(NDS)-0833, 2021).", "Spin–orbit coupling is left out, which can move the gradients at and beside Pt. In our tests it moved some heavy elements' by next to nothing, and Bi's in Bi₂Se₃ by over half.", "The gradients are those of the magnetic state, whose order, uneven filling of the orbitals or slight distortion can give a site a gradient or an asymmetry that the structure's symmetry forbids. Where it makes a site's atoms differ, the largest is given. An NQR line leaves out the hyperfine field of that order, which would split it.", "The remaining notes are on the crystal's structure and ground state.", "Without a U, r²SCAN can turn an insulating oxide or halide with moments into a metal.", "r²SCAN can give a metal moments that are too large, or that the real one lacks, and can choose the wrong order."], "caution": "Some of these results are doubtful; see the notes after them.", "structure": {"cell": {"a": 5.062, "c": 5.417}, "sites": [["Sr", "1a", 0, 0, 0], ["Pt", "1d", "1/3", "2/3", 0.5], ["As", "1f", "2/3", "1/3", 0.5], ["O", "6l", 0.3835, 0.0199, 0.3067]], "relaxed_in": "r²SCAN", "starting_structure": "a calculated one from the Alexandria database"}, "values": {"sites": {"Sr": {"Vzz_1e21_V_per_m2": -7.72, "asymmetry": 0.0, "isotope": "87Sr", "quadrupole_coupling_size_MHz": 57.0, "highest_NQR_line_MHz": 9.49}, "Pt": {"Vzz_1e21_V_per_m2": null}, "As": {"Vzz_1e21_V_per_m2": 2.82, "asymmetry": 0.0, "Vzz_axis": "along c", "isotope": "75As", "quadrupole_coupling_size_MHz": 21.2, "highest_NQR_line_MHz": 10.6}, "O": {"Vzz_1e21_V_per_m2": -10.4, "asymmetry": 0.89, "isotope": "17O", "quadrupole_coupling_size_MHz": 6.46, "highest_NQR_line_MHz": 1.74}}}, "ground_state": {"method": "r²SCAN", "program": "dft", "energy_above_hull_meV_per_atom": 61, "magnetic_order": "ferromagnetic", "kind_of_order_is_decided_in_this_method": false}, "notes_on_the_results": {"notes": ["In 10²¹ V/m², Vzz comes out as −8.47 (asymmetry 0.00) at Pt. That isn't given as a value, since it's what is left of large parts that cancel, on which our codes have disagreed.", "By Löwdin's projections, As's p orbital along the axis of Vzz holds 0.64 electrons, and the two across it 0.67 each on average. These counts move charge from anions to cations, so they compare only between sites with like neighbours, and to about 0.03 electron. In our tests an imbalance of under 0.2 electron followed the gradient poorly.", "At Sr and O, a coarser mesh of k-points may change the gradient by up to a quarter, or by 0.04 × 10²¹ V/m² where it is small.", "Where the asymmetry is near 1, Vzz's sign and axis say little.", "The remaining notes are on the crystal's structure and ground state.", "The magnetic order is undecided, since the lowest states are too close to rank with confidence.", "The Pt ions lie on a symmetry axis and, by a rough count from the net moment, may have their d level partly filled. Uniform strains that split it led to no clearly lower state, but no run started from a Jahn–Teller distortion that alternates from ion to ion. So r²SCAN could have missed a gap that needs such a distortion, or an order of the orbitals or charges."]}, "run_times": {"this_property": ["r²SCAN single point with electric field gradients, 2 runs (9 atoms, spin-polarised): 43 s (2,028 k-points) and 71 s (3,840 k-points) on 16 vCPUs (AMD EPYC).", "r²SCAN single point (9 atoms, 1,440 k-points, spin-polarised): 38 s on 16 vCPUs (AMD EPYC).", "Together these used 41 vCPU-minutes."]}}